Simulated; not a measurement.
{"formula": "La3TiSe6", "space_group": "Cmc2_1", "property": "refractive index and optical absorption", "method": {"name": "r²SCAN+rVV10 by independent particles, moved to HSE06's gap, without excitons, local fields, phonons or spin–orbit coupling", "program": "dft", "known_error": "We have no test on magnets, and in our tests on 54 other crystals with direct gaps over 1.2 eV, it missed the refractive index measured below the gap by 3% on average."}, "notes": ["HSE06 can hold up moments and open a false gap in a compound that is really a metal, as many with one d electron or a mixed valence are.", "The onsets share the error of HSE06's gap. In our tests on 44 magnetic insulators of 3d metals, HSE06 missed the measured gap, mostly an edge of absorption, by 0.7 eV on average, and was usually too wide.", "Coordinates of k are in the reciprocal axes of the conventional cell.", "The remaining notes are on the crystal's structure and ground state.", "Without a U, the gap in r²SCAN+rVV10 of a compound with moments on an open d shell can be several times too narrow.", "r²SCAN+rVV10 can choose the wrong magnetic order, or give one to a crystal that really has none."], "caution": "Some of these results are doubtful; see the notes after them.", "structure": {"cell": {"a": 11.615, "b": 14.354, "c": 7.078}, "sites": [["La", "4a", 0, 0.101, 0], ["La", "8b", 0.183, 0.4004, 0.0823], ["Ti", "4a", 0, 0.301, 0.6223], ["Se", "4a", 0, 0.2787, 0.2742], ["Se", "4a", 0, 0.4603, 0.7713], ["Se", "8b", 0.1619, 0.0271, 0.2915], ["Se", "8b", 0.1655, 0.2369, 0.7941]], "relaxed_in": "r²SCAN+rVV10", "starting_structure": "a calculated one from the Alexandria database"}, "values": {"refractive_index_at_long_wavelengths": 2.51, "electronic_permittivity": 6.3, "refractive_index_at_589_nm": 2.42, "refractive_index_at_589_nm_by_polarisation": {"along a": 2.46, "along b": 2.41, "along c": 2.39}, "birefringence_at_long_wavelengths": 0.079, "birefringence_at_589_nm": 0.11, "abbe_number": null, "onset_of_direct_absorption_at_1_per_μm_eV": 1.73, "onset_above_band_gap_eV": 0.14, "onset_of_direct_absorption_at_10_per_μm_eV": 1.81, "direct_absorption_at_589_nm_per_μm": 4.8, "efficiency_of_an_ideal_solar_cell_0.5_μm_thick_by_direct_absorption_percent": 23.9}, "ground_state": {"method": "r²SCAN+rVV10", "program": "dft", "energy_above_hull_meV_per_atom": 106, "magnetic_order": "ferromagnetic", "kind_of_order_is_decided_in_this_method": false}, "notes_on_the_results": {"notes": ["Every transition is moved up by 1.27 eV, which makes the least direct gap 1.73 eV, as in HSE06. The band gap in HSE06 is 1.59 eV, and without phonons nothing is absorbed between the two.", "The transition across r²SCAN+rVV10's least direct gap, at a point near k = (0.18, 0.07, 0.38), is weak: its Kane energy 2|p|²/m is 0.01 eV, as a mean over polarisations (0.02 along a, 0.01 along b and 0.01 along c). The first transition at that point whose mean Kane energy is 1 eV or more lies 2.81 eV higher. But absorption is strong just above that gap, so the transition across the least direct gap doesn't describe the edge.", "Up to 9 eV, the mean ε₂, smoothed by 0.1 eV, has peaks of 2.0 at 1.9 eV, 8.5 at 5.0 eV and 8.9 at 7.3 eV.", "Light of 589 nm lies above the direct gap, so the index there is the real part of a complex one, which we haven't tested and which can change fast with the wavelength. The mean index rises by 0.0905 from 656 to 486 nm, for an Abbe number of 15.7, which doesn't count, since the crystal absorbs at or near those wavelengths.", "Sunlight (AM1.5G) offers 25.7 mA/cm² above the band gap of 1.59 eV, of which a film 500 nm thick on a mirror, with no reflection at its front, absorbs 20.2 by direct transitions. With only the radiative loss of a perfect absorber with that gap, a film's efficiency would be 23.9%. That is as uncertain as the absorption near the edge.", "The shift exceeds the gap that it corrects, so the strength of the absorption near the edge is uncertain. Where that absorption is strong, the index is uncertain too, even at long wavelengths. In a magnet one shift for all transitions is crude, and those within an ion's own shell, which colour many such crystals, are missing. Its magnetic order, with its orbitals, has less symmetry than the given structure, and so adds to any difference between polarisations. Domains, or warmth, would average that part out. r²SCAN+rVV10 misplaces the f levels of La, so the transitions from or to them are unreliable.", "The order of its spins splits polarisations that the given structure makes alike, so the spread of the onsets is unsure, and the birefringence may owe something to that order.", "The remaining notes are on the crystal's structure and ground state.", "The magnetic order is undecided, since an order that lay near or below parallel spins in rougher runs has no final run on this structure.", "A distortion to a lower symmetry shifts atoms by up to 0.06 Å, which is averaged out in the structure that is given."]}, "run_times": {"this_property": ["HSE06 single point with band energies (20 atoms, 18 k-points, bands at 10 k-points, spin-polarised): 4.5 min on 32 vCPUs (Intel Xeon).", "r²SCAN+rVV10 single point with independent-particle optics (20 atoms, 64 k-points, 328 bands, k·p interpolation between the k-points, spin-polarised): 4.2 min on 16 vCPUs (AMD EPYC).", "r²SCAN+rVV10 single point with independent-particle optics (20 atoms, 64 k-points, 1 k-point for the optics, 108 empty bands, spin-polarised): 3.6 min on 16 vCPUs (AMD EPYC).", "Together these used 4.5 vCPU-hours."]}}